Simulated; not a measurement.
{"formula": "Fe2RuGaC", "space_group": "P4/mmm", "property": "magnetic ground state among collinear orders", "method": {"name": "r²SCAN", "program": "dft", "known_error": "On metals of V to Ni other than oxides and halides in our tests, it told rightly whether a magnet has a net moment or is an antiferromagnet in 82 of 96, made strong magnets' net moments 14% too large on average, and gave moments to 13 of 22 that have no magnetic order. Its competing phases and elements may have used any of our builds. Put on one zero, their energies agreed within 0.13 meV per atom in nine of ten, but about one magnetic run in fifty ended in another state."}, "notes": ["The moments are spins alone, and a site's is that within a sphere whose radius is about 0.4 of its atom's shortest bond.", "r²SCAN puts the magnetic metals Cr, Fe and Co too low in energy beside many of their compounds, so one that has been made can seem unstable, most of all where that element is among its competing phases.", "Plain r²SCAN's moments in the antiferromagnetic metals that we tested were about right where the measured ones are large, but 1 to 2 μB too high where those are about 2 μB or less. Plain r²SCAN also gives moments, small or large, to many metals that have no magnetic order."], "caution": "Some of these results are doubtful; see the notes after them.", "values": {"magnetic_order": "antiferromagnetic", "kind_of_order_is_decided_in_this_method": true, "net_moment_μB_per_formula_unit": 0.0, "site_moments_μB": {"Fe": [2.28, -2.28]}, "list_of_orders": [{"order": "spins opposed in half of the Fe–Fe pairs at 2.69 Å, none of the bridged Fe–Fe pairs at 3.80 Å and all of the Fe–Fe pairs at 4.03 Å", "energy_meV_per_magnetic_atom": -10.7}, {"order": "spins opposed in 1/4 of the Fe–Fe pairs at 2.69 Å, half of the bridged Fe–Fe pairs at 3.80 Å and none of the Fe–Fe pairs at 4.03 Å", "energy_meV_per_magnetic_atom": -9.0}, {"order": "spins opposed in 1/4 of the Fe–Fe pairs at 2.69 Å, half of the bridged Fe–Fe pairs at 3.80 Å and half of the Fe–Fe pairs at 4.03 Å", "energy_meV_per_magnetic_atom": -4.3}, {"order": "the ground state's order (spins opposed in half of the Fe–Fe pairs at 2.69 Å, all of the bridged Fe–Fe pairs at 3.80 Å and none of the Fe–Fe pairs at 4.03 Å)", "energy_meV_per_magnetic_atom": -2.4}, {"order": "parallel spins", "energy_meV_per_magnetic_atom": 0}, {"order": "spins opposed in all of the Fe–Fe pairs at 2.69 Å, none of the bridged Fe–Fe pairs at 3.80 Å and all of the Fe–Fe pairs at 4.03 Å", "energy_meV_per_magnetic_atom": 77}]}, "structure": {"cell": {"a": 3.816, "c": 4.041}, "sites": [["Fe", "2e", 0, 0.5, 0.5], ["Ru", "1a", 0, 0, 0], ["Ga", "1c", 0.5, 0.5, 0], ["C", "1b", 0, 0, 0.5]], "relaxed_in": "r²SCAN", "starting_structure": "a calculated one from the Alexandria database"}, "ground_state": {"method": "r²SCAN", "program": "dft", "energy_above_hull_meV_per_atom": 193}, "notes_on_the_results": {"notes": ["By their coarse meshes of k-points, the list's energies can be several meV off.", "Spins are opposed in half of the Fe–Fe pairs at 2.70 Å and in all at 3.82 Å. The spins form alternating (110) layers, 2.7 Å apart.", "This is the lowest state found from 18 collinear starts. The list's distances and energies, per Fe, are from rougher runs with fewer k-points, on the structure relaxed from parallel spins. With the two compared states relaxed and with the full k-points, this state lies 19.6 meV per Fe below parallel spins. The order that is lowest in the list ends 3.3 meV per Fe above this one. The list leaves out further states, from +1.8 up.", "In its magnetic order, a distortion strains the crystal by up to 2.3%, which is averaged out in the structure that is given."]}}